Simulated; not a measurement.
{"formula": "RbSbBrF3", "space_group": "P-1", "property": "surface energy and band edges", "of": {"face": "(0 0 1)", "termination": "Br, with Sb at 1.10 Å beneath it as cut"}, "method": {"name": "r²SCAN on a slab, with HSE06 for the band edges that are marked so", "program": "dft", "known_error": "In our tests on ten faces, ionisation energies were on average 0.4 eV off in HSE06 and 0.8 in r²SCAN, and up to 1.1 and 1.7 too low (MgO), and seven faces' affinities 0.3 and 0.4 eV off on average, and up to 0.9 and 1.2; the surface energy is untested."}, "notes": ["The cut breaks 6.0 Rb–Br (3.92 Å) and 6.0 Sb–Br (3.08 Å) bonds per nm², for the two new faces together.", "The slab is bare and stoichiometric. A learned potential (PET-OMat) chose its cut and starting positions, from which r²SCAN relaxed it, with its middle held. A reconstruction may have been missed.", "The values leave out spin–orbit coupling.", "The remaining notes are on the crystal's structure and ground state.", "The gap of a halide in r²SCAN is typically 25 to 35% too narrow, by our tests."], "values": {"surface_energy_J_per_m2": 0.16, "ionisation_energy_eV": 6.83, "electron_affinity_eV": 2.63, "ionisation_energy_hse06_eV": 7.21, "electron_affinity_hse06_eV": 2.44, "gap_at_face_eV": 4.19, "tensile_surface_stress_averaged_over_directions_N_per_m": 0.1, "outer_atoms_move_out_from_slab_middle_A": {"Br": -0.3}}, "structure": {"cell": {"a": 4.494, "b": 7.7, "c": 8.97, "alpha": 110.45, "beta": 100.04, "gamma": 104.07}, "sites": [["Rb", "2i", 0.0148, 0.189, 0.3504], ["Sb", "2i", 0.314, 0.6608, 0.2078], ["Br", "2i", 0.437, 0.2675, 0.0714], ["F", "2i", 0.2209, 0.2584, 0.6988], ["F", "2i", 0.305, 0.6232, 0.415], ["F", "2i", 0.3962, 0.9446, 0.3189]], "relaxed_in": "r²SCAN", "starting_structure": "a measured one from the Crystallography Open Database", "slab": {"atoms": 36, "thickness_A": 24.2, "surface_cell": {"a": 4.49, "b": 7.7, "gamma": 104.1}}}, "ground_state": {"method": "r²SCAN", "program": "dft", "energy_above_hull_meV_per_atom": 0, "magnetic_order": "none"}, "notes_on_the_results": {"notes": ["Another cut of this face gives 0.19 J/m²."]}, "run_times": {"this_property": ["The learned potential PET-OMat, first guess at the structure, which DFT may not use (12 atoms): 15 s on 4 vCPUs (AMD EPYC).", "The learned potential PET-OMat, screening and relaxations of candidate slabs, 3 runs (at most 128 atoms): from 40 s (1 face) to 6.5 min (14 faces) on 16 vCPUs (AMD EPYC), summing to 8.3 min.", "r²SCAN relaxation in a fixed cell, 10 runs (cell with vacuum): from 8 s (24 atoms, 12 k-points, 6 steps) to 56 s (36 atoms, 6 k-points, 7 steps) on 16 vCPUs, summing to 3.5 min.", "r²SCAN single point, 11 runs (cell with vacuum): from 5 s (24 atoms, 15 k-points) to 37 s (60 atoms, 9 k-points) on 16 vCPUs, summing to 2.0 min.", "r²SCAN single point, 7 runs: from 9 s (12 atoms, 45 k-points) to 26 s (24 atoms, 6 k-points, cell with vacuum) on 4 vCPUs (Intel Xeon), summing to 2.0 min.", "r²SCAN single point with band energies, 5 runs (cell with vacuum): from 22 s to 79 s (both of those: 36 atoms, 15 k-points, bands at 35 k-points) on 16 vCPUs, summing to 3.9 min.", "r²SCAN single point with band energies, 2 runs (12 atoms, bands at 1 k-point): 7 s (24 k-points) and 10 s (40 k-points) on 4 vCPUs (Intel Xeon).", "HSE06 single point with band energies (12 atoms, 24 k-points, bands at 5 k-points): 9 s on 16 vCPUs (AMD EPYC).", "HSE06 single point, 5 runs (cell with vacuum): from 15 s (24 atoms, 6 k-points) to 74 s (36 atoms, 4 k-points) on 16 vCPUs, summing to 2.4 min.", "Together these used 5.6 vCPU-hours.", "These runs were for 5 cuts of its faces together."]}}